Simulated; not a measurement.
{"formula": "AuUI6", "space_group": "C2/m", "property": "band gap", "method": {"name": "HSE06, without phonons or spin–orbit coupling", "program": "dft", "known_error": "We have no test on such magnets, and in our tests on four magnetic dioxides of actinides HSE06 missed the measured gap by 0.3 eV on average."}, "notes": ["The least direct gap is taken within one spin.", "HSE06 with spin–orbit coupling isn't set up here for magnets.", "Spin–orbit coupling, which is left out, splits a partly filled f shell, and may change this gap markedly.", "Coordinates of k are in the reciprocal axes of the conventional cell.", "The remaining notes are on the crystal's structure and ground state.", "A partly filled 5f shell has several states in r²SCAN, and a calculation can end in one that is up to 0.1 eV per atom above the lowest, with another gap and another ranking of the magnetic orders.", "The ground state's moments on uranium are the spins alone, without the orbital moments that spin–orbit coupling brings. The real moments on uranium, and their order, may be quite different, or they may vanish.", "r²SCAN puts the filled 5f levels of uranium too high and the empty ones too low, so the real gap may be much wider than r²SCAN's, as it was by 1.5 to 2 eV in our tests of three dioxides.", "r²SCAN+rVV10 can choose the wrong magnetic order, or give one to a crystal that really has none."], "caution": "Some of these results are doubtful; see the notes after them.", "structure": {"cell": {"a": 7.446, "b": 12.527, "c": 7.924, "beta": 121.7}, "sites": [["Au", "2a", 0, 0, 0], ["U", "2c", 0, 0, 0.5], ["I", "4i", 0.4593, 0, 0.7307], ["I", "8j", 0.0048, 0.1711, 0.24]], "relaxed_in": "r²SCAN+rVV10", "starting_structure": "a calculated one from the Alexandria database"}, "values": {"band_gap_eV": 0.47, "gap_type": "between opposite spins", "valence_top_at": "zone-boundary point k = (0, 1, 0)", "conduction_bottom_at": "zone-boundary point k = (0.5, 0.5, −0.5)", "least_direct_gap_eV": 1.19, "least_direct_gap_at": "Γ", "band_gap_with_spin_orbit_eV": null}, "ground_state": {"method": "r²SCAN+rVV10", "program": "dft", "energy_above_hull_meV_per_atom": 33, "band_gap_eV": 0.06, "band_gap_with_spin_orbit_eV": 0.0, "magnetic_order": "ferromagnetic", "kind_of_order_is_decided_in_this_method": false}, "notes_on_the_results": {"notes": ["The valence top is in the minority spin, and the conduction bottom in the other.", "HSE06's state is the lower of two that were found with the d or f orbitals filled differently, by 4 meV per atom.", "The remaining notes are on the crystal's structure and ground state.", "The magnetic order is undecided, since the states that were compared may fill their orbitals differently."]}, "run_times": {"this_property": ["HSE06 single point with band energies, 2 runs (8 atoms, 3×3×3 k-mesh, bands at 7 k-points, spin-polarised): 14 to 16 min each on 16 vCPUs.", "PBEsol+U single point, 2 runs (8 atoms, 8 k-points, spin-polarised): 10 to 11 s each on 4 vCPUs (AMD EPYC).", "PBEsol+U search for the lowest filling of the orbitals (8 atoms, 8 k-points, spin-polarised, light settings): 2.5 min on 4 vCPUs (AMD EPYC).", "Together these used 8.2 vCPU-hours."]}}